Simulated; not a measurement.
{"formula": "LuMnO3", "space_group": "P6_3cm", "property": "the elastic constants, and the bulk, shear and Young's moduli", "method": {"name": "small strains, starting from the crystal as relaxed in rVV10", "program": "VASP 6.6.1", "run_in": "rVV10", "as_run": ["VASP strained the relaxed crystal, in rVV10."], "in_general": "The cell is strained slightly along each independent direction, its atoms are relaxed, and the elastic constants are read from the stresses, in the ground state's own method and magnetic order. The moduli are Hill's means for a dense polycrystal at 0 K. They say how a perfect crystal gives at first, and nothing of when it yields or breaks. Our DFT code, VASP or ABINIT gives the forces and stresses, and our own scripts fit the constants to them. Outside our DFT code they also relax the atoms, and they correct VASP's stress for its cutoff."}, "notes": ["VASP strained the relaxed crystal, in rVV10."], "values": {"bulk_modulus_in_GPa": 164, "shear_modulus_in_GPa": 73, "Young's_modulus_in_GPa": 191}, "structure": {"cell": {"a": 6.062, "c": 11.548}, "sites": [["Lu", "2a", 0, 0, 0], ["Lu", "4b", "1/3", "2/3", 0.0468], ["Mn", "6c", 0.3338, 0, 0.277], ["O", "2a", 0, 0, 0.3015], ["O", "4b", "1/3", "2/3", 0.2564], ["O", "6c", 0.3032, 0, 0.1132], ["O", "6c", 0.3631, 0, 0.4402]], "relaxed_in": "rVV10", "starting_structure": "a measured one from the Crystallography Open Database"}, "notes_on_the_results": {"notes": ["Elastic constants in GPa (atoms relaxed under strains of about 1%, x along a and y in the plane of a and b, averaged over magnetic domains): C₁₁ = 222, C₁₂ = 113, C₁₃ = 126, C₃₃ = 333, C₄₄ = 92.6.", "A polycrystal, by Hill's mean: bulk modulus 164 GPa, shear modulus 73.1 GPa, Young's modulus 191 GPa, Poisson's ratio 0.31."], "on_the_method": {"caveats": ["Its ground state is ferrimagnetic by opposed spins, unequal in size or number, on sites that are all alike in the starting structure."]}}, "run_times": {"this_calculation": ["The learned potential PET-OMat, finite-difference Hessian to precondition DFT's relaxation, 7 runs (30 atoms): 21 to 27 s each on 4 vCPUs (AMD EPYC), summing to 3.0 min.", "VASP, rVV10 relaxation in a fixed cell for the elastic constants, 7 runs (30 atoms, 144 k-points, spin-polarised): from 51 min (5 steps) to 1.7 h (6 steps) on 32 vCPUs, summing to 8.7 h.", "Together these used 278 vCPU-hours."]}}